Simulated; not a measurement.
{"material": "amorphous Al₀.₆Si₀.₄O₀.₆₈N₀.₆₈ on 4H-SiC", "family": "amorphous insulators on GaN and silicon carbide", "design": {"channel": "4H-SiC", "host": "Al", "guest": "Si", "share": 0.4, "nitrogen": 0.5}, "what": "one periodic stack of amorphous Al₀.₆Si₀.₄O₀.₆₈N₀.₆₈ and 4H-SiC(0001), with two interfaces", "formula": "Al31C120H24N41O39Si141", "method": "Quenched from the melt with the learned potential PET-MAD, and partly relaxed in r²SCAN with the channel's inner planes held. The barriers use this stack's line-up, HSE06 edges for the channel, and dielectric-dependent PBE0 edges for the vibrating glass. The channel is two mirrored halves, whose backs are capped with hydrogen and face each other across a gap.", "check_against_measurements": {"summary": "Barriers for holes were compared with 18 photoemission values from three groups, mostly of simple oxides on GaN. A change of insulator within one group's values was 0.63 eV off, against 1.03 eV for predicting no change, but among the metal oxides alone it was hardly better than predicting no change. Barriers for electrons failed the same check (1.6 eV off, no better than no change), and oxynitrides, the interface's own dipole and the other properties are unchecked.", "properties": {"barrier for holes": {"bar": "missed, with an error in a change of 0.63 eV, where 0.5 was allowed and predicting no change gives 1.03", "least_change_taken_as_resolved": "0.65 eV"}}, "failed": {"barrier for electrons": "an error in a change of 1.63 eV, against a bar of 0.50 and 1.60 for predicting no change"}}, "known_limit": "Against 12 measured cases on GaN and SiC, ten of this method's conduction edges were within about 0.8 eV, as often high as low. MgO's was about 3 eV too low, and that of an oxide of Al and Ti 1.5 eV too high. So a change in the barrier for electrons between insulators was no better than predicting none.", "caveats": ["By our own rule, a cell is partly crystallised if its cations' strongest Bragg peak is over half a perfect crystal's. Glassy ones have 0.15 to 0.4 of it, and some lie between.", "The hybrid's gaps of these glasses can miss those of real films by about 2 eV either way. Silica's is 9.9 eV against a measured 8.9 (Afanas'ev and Stesmans, 2000), and MgO's barriers on GaN are 2.3 eV for holes and 0.1 for electrons, against a measured 1.2 and 2.8 (Supardan and colleagues, 2019)."], "against_photoemission": "This very pair wasn't compared. In the check's Al₂O₃ on 4H-SiC, the insulator's conduction edge over the channel's valence edge is 0.82 eV below one group's measured value, and the barrier for holes is 0.71 eV above one group's measured value. Nitrogen moves the valence edge, and this design may miss by another amount.", "quench_ps": 13.8, "partly_crystallised": false, "strongest_bragg_peak_of_the_cations": 0.321, "barriers_ev": {"electrons": 1.345, "holes": 1.041}, "r2scan_gap_at_one_k_point_ev": 1.923, "largest_force_left_ev_angstrom": 0.077, "structure_from_learned_potential": {"lattice_angstrom": [[9.228, 5.328, 0.0], [-9.228, 5.328, 0.0], [0.0, 0.0, 44.949]], "sites_fractional": [["Si", 0.011, 0.5065, 0.6108], ["Si", 0.166, 0.8381, 0.61], ["Si", 0.998, 0.0118, 0.6112], ["Si", 0.1682, 0.3357, 0.6123], ["Si", 0.3304, 0.6664, 0.608], ["Si", 0.3301, 0.171, 0.609], ["Si", 0.4966, 0.4994, 0.6106], ["Si", 0.6636, 0.8443, 0.609], ["Si", 0.4977, 0.0116, 0.6073], ["Si", 0.6681, 0.3438, 0.6097], ["Si", 0.83, 0.6779, 0.6133], ["Si", 0.8272, 0.177, 0.6113], ["C", 0.1685, 0.673, 0.5953], ["C", 0.3301, 0.0049, 0.5947], ["C", 0.1653, 0.1725, 0.5957], ["C", 0.331, 0.5004, 0.596], ["C", 0.495, 0.8389, 0.5958], ["C", 0.5003, 0.3374, 0.5953], ["C", 0.6616, 0.6715, 0.5968], ["C", 0.8297, 0.0092, 0.5959], ["C", 0.666, 0.1758, 0.5952], ["C", 0.839, 0.5103, 0.5983], ["C", 0.9982, 0.8405, 0.5976], ["C", 0.9998, 0.3346, 0.5971], ["Si", 0.1666, 0.6675, 0.5534], ["Si", 0.3324, 0.0008, 0.5532], ["Si", 0.166, 0.1678, 0.554], ["Si", 0.3325, 0.4991, 0.5538], ["Si", 0.499, 0.8338, 0.5533], ["Si", 0.5003, 0.3342, 0.5536], ["Si", 0.6659, 0.6673, 0.5544], ["Si", 0.8331, 0.002, 0.554], ["Si", 0.6673, 0.1686, 0.5533], ["Si", 0.8348, 0.5026, 0.5549], ["Si", 0.9992, 0.8345, 0.5548], ["Si", 0.9999, 0.3325, 0.5544], ["C", 0.1667, 0.5, 0.5398], ["C", 0.3333, 0.8333, 0.5398], ["C", 0.1667, 1.0, 0.5398], ["C", 0.3333, 0.3333, 0.5398], ["C", 0.5, 0.6667, 0.5398], ["C", 0.5, 0.1667, 0.5398], ["C", 0.6667, 0.5, 0.5398], ["C", 0.8333, 0.8333, 0.5398], ["C", 0.6667, 1.0, 0.5398], ["C", 0.8333, 0.3333, 0.5398], ["C", 0.0, 0.6667, 0.5398], ["C", 0.0, 0.1667, 0.5398], ["Si", 0.1667, 0.5, 0.4976], ["Si", 0.3333, 0.8333, 0.4976], ["Si", 0.1667, 1.0, 0.4976], ["Si", 0.3333, 0.3333, 0.4976], ["Si", 0.5, 0.6667, 0.4976], ["Si", 0.5, 0.1667, 0.4976], ["Si", 0.6667, 0.5, 0.4976], ["Si", 0.8333, 0.8333, 0.4976], ["Si", 0.6667, 1.0, 0.4976], ["Si", 0.8333, 0.3333, 0.4976], ["Si", 0.0, 0.6667, 0.4976], ["Si", 0.0, 0.1667, 0.4976], ["C", 0.1667, 0.6667, 0.4836], ["C", 0.3333, 0.0, 0.4836], ["C", 0.1667, 0.1667, 0.4836], ["C", 0.3333, 0.5, 0.4836], ["C", 0.5, 0.8333, 0.4836], ["C", 0.5, 0.3333, 0.4836], ["C", 0.6667, 0.6667, 0.4836], ["C", 0.8333, 0.0, 0.4836], ["C", 0.6667, 0.1667, 0.4836], ["C", 0.8333, 0.5, 0.4836], ["C", 0.0, 0.8333, 0.4836], ["C", 0.0, 0.3333, 0.4836], ["Si", 0.1667, 0.6667, 0.4416], ["Si", 0.3333, 0.0, 0.4416], ["Si", 0.1667, 0.1667, 0.4416], ["Si", 0.3333, 0.5, 0.4416], ["Si", 0.5, 0.8333, 0.4416], ["Si", 0.5, 0.3333, 0.4416], ["Si", 0.6667, 0.6667, 0.4416], ["Si", 0.8333, 0.0, 0.4416], ["Si", 0.6667, 0.1667, 0.4416], ["Si", 0.8333, 0.5, 0.4416], ["Si", 0.0, 0.8333, 0.4416], ["Si", 0.0, 0.3333, 0.4416], ["C", 1.0, 0.5, 0.4277], ["C", 0.1667, 0.8333, 0.4277], ["C", 0.0, 0.0, 0.4277], ["C", 0.1667, 0.3333, 0.4277], ["C", 0.3333, 0.6667, 0.4277], ["C", 0.3333, 0.1667, 0.4277], ["C", 0.5, 0.5, 0.4277], ["C", 0.6667, 0.8333, 0.4277], ["C", 0.5, 1.0, 0.4277], ["C", 0.6667, 0.3333, 0.4277], ["C", 0.8333, 0.6667, 0.4277], ["C", 0.8333, 0.1667, 0.4277], ["Si", 1.0, 0.5, 0.3856], ["Si", 0.1667, 0.8333, 0.3856], ["Si", 0.0, 0.0, 0.3856], ["Si", 0.1667, 0.3333, 0.3856], ["Si", 0.3333, 0.6667, 0.3856], ["Si", 0.3333, 0.1667, 0.3856], ["Si", 0.5, 0.5, 0.3856], ["Si", 0.6667, 0.8333, 0.3856], ["Si", 0.5, 1.0, 0.3856], ["Si", 0.6667, 0.3333, 0.3856], ["Si", 0.8333, 0.6667, 0.3856], ["Si", 0.8333, 0.1667, 0.3856], ["C", 0.1667, 0.6667, 0.3716], ["C", 0.3333, 0.0, 0.3716], ["C", 0.1667, 0.1667, 0.3716], ["C", 0.3333, 0.5, 0.3716], ["C", 0.5, 0.8333, 0.3716], ["C", 0.5, 0.3333, 0.3716], ["C", 0.6667, 0.6667, 0.3716], ["C", 0.8333, 0.0, 0.3716], ["C", 0.6667, 0.1667, 0.3716], ["C", 0.8333, 0.5, 0.3716], ["C", 0.0, 0.8333, 0.3716], ["C", 0.0, 0.3333, 0.3716], ["H", 0.1667, 0.6667, 0.3478], ["H", 0.3333, 0.0, 0.3478], ["H", 0.1667, 0.1667, 0.3478], ["H", 0.3333, 0.5, 0.3478], ["H", 0.5, 0.8333, 0.3478], ["H", 0.5, 0.3333, 0.3478], ["H", 0.6667, 0.6667, 0.3478], ["H", 0.8333, 0.0, 0.3478], ["H", 0.6667, 0.1667, 0.3478], ["H", 0.8333, 0.5, 0.3478], ["H", 0.0, 0.8333, 0.3478], ["H", 0.0, 0.3333, 0.3478], ["Si", 0.0041, 0.5003, 0.0026], ["Si", 0.1721, 0.8335, 0.9998], ["Si", 0.0101, 0.0062, 0.9984], ["Si", 0.1639, 0.3321, 0.0008], ["Si", 0.3371, 0.6683, 0.0002], ["Si", 0.3383, 0.1736, 0.0007], ["Si", 0.5053, 0.502, 0.9996], ["Si", 0.6722, 0.8362, 0.0], ["Si", 0.5032, 0.9971, 0.9997], ["Si", 0.6758, 0.3392, 0.9985], ["Si", 0.8426, 0.6726, 0.9993], ["Si", 0.8352, 0.1646, 0.0012], ["C", 0.1705, 0.6676, 0.0146], ["C", 0.3381, 0.0024, 0.0128], ["C", 0.1696, 0.17, 0.0147], ["C", 0.3359, 0.4989, 0.0129], ["C", 0.5048, 0.8335, 0.0144], ["C", 0.5079, 0.338, 0.0139], ["C", 0.6711, 0.6686, 0.0128], ["C", 0.8385, 0.9995, 0.0137], ["C", 0.6679, 0.1671, 0.0132], ["C", 0.8392, 0.5045, 0.0142], ["C", 0.0064, 0.8378, 0.0135], ["C", 0.0008, 0.3328, 0.0152], ["Si", 0.1671, 0.6671, 0.0564], ["Si", 0.3343, 0.0004, 0.0556], ["Si", 0.1667, 0.167, 0.0563], ["Si", 0.3339, 0.4994, 0.0558], ["Si", 0.5011, 0.8336, 0.0562], ["Si", 0.5016, 0.3344, 0.0559], ["Si", 0.6674, 0.667, 0.0558], ["Si", 0.8343, 0.9996, 0.0559], ["Si", 0.6662, 0.1667, 0.0557], ["Si", 0.834, 0.5009, 0.0561], ["Si", 0.0011, 0.8343, 0.0557], ["Si", 0.0001, 0.3329, 0.0568], ["C", 0.1667, 0.5, 0.0699], ["C", 0.3333, 0.8333, 0.0699], ["C", 0.1667, 1.0, 0.0699], ["C", 0.3333, 0.3333, 0.0699], ["C", 0.5, 0.6667, 0.0699], ["C", 0.5, 0.1667, 0.0699], ["C", 0.6667, 0.5, 0.0699], ["C", 0.8333, 0.8333, 0.0699], ["C", 0.6667, 1.0, 0.0699], ["C", 0.8333, 0.3333, 0.0699], ["C", 0.0, 0.6667, 0.0699], ["C", 0.0, 0.1667, 0.0699], ["Si", 0.1667, 0.5, 0.112], ["Si", 0.3333, 0.8333, 0.112], ["Si", 0.1667, 1.0, 0.112], ["Si", 0.3333, 0.3333, 0.112], ["Si", 0.5, 0.6667, 0.112], ["Si", 0.5, 0.1667, 0.112], ["Si", 0.6667, 0.5, 0.112], ["Si", 0.8333, 0.8333, 0.112], ["Si", 0.6667, 1.0, 0.112], ["Si", 0.8333, 0.3333, 0.112], ["Si", 0.0, 0.6667, 0.112], ["Si", 0.0, 0.1667, 0.112], ["C", 0.1667, 0.6667, 0.1261], ["C", 0.3333, 0.0, 0.1261], ["C", 0.1667, 0.1667, 0.1261], ["C", 0.3333, 0.5, 0.1261], ["C", 0.5, 0.8333, 0.1261], ["C", 0.5, 0.3333, 0.1261], ["C", 0.6667, 0.6667, 0.1261], ["C", 0.8333, 0.0, 0.1261], ["C", 0.6667, 0.1667, 0.1261], ["C", 0.8333, 0.5, 0.1261], ["C", 0.0, 0.8333, 0.1261], ["C", 0.0, 0.3333, 0.1261], ["Si", 0.1667, 0.6667, 0.1681], ["Si", 0.3333, 0.0, 0.1681], ["Si", 0.1667, 0.1667, 0.1681], ["Si", 0.3333, 0.5, 0.1681], ["Si", 0.5, 0.8333, 0.1681], ["Si", 0.5, 0.3333, 0.1681], ["Si", 0.6667, 0.6667, 0.1681], ["Si", 0.8333, 0.0, 0.1681], ["Si", 0.6667, 0.1667, 0.1681], ["Si", 0.8333, 0.5, 0.1681], ["Si", 0.0, 0.8333, 0.1681], ["Si", 0.0, 0.3333, 0.1681], ["C", 1.0, 0.5, 0.1819], ["C", 0.1667, 0.8333, 0.1819], ["C", 0.0, 0.0, 0.1819], ["C", 0.1667, 0.3333, 0.1819], ["C", 0.3333, 0.6667, 0.1819], ["C", 0.3333, 0.1667, 0.1819], ["C", 0.5, 0.5, 0.1819], ["C", 0.6667, 0.8333, 0.1819], ["C", 0.5, 1.0, 0.1819], ["C", 0.6667, 0.3333, 0.1819], ["C", 0.8333, 0.6667, 0.1819], ["C", 0.8333, 0.1667, 0.1819], ["Si", 1.0, 0.5, 0.2241], ["Si", 0.1667, 0.8333, 0.2241], ["Si", 0.0, 0.0, 0.2241], ["Si", 0.1667, 0.3333, 0.2241], ["Si", 0.3333, 0.6667, 0.2241], ["Si", 0.3333, 0.1667, 0.2241], ["Si", 0.5, 0.5, 0.2241], ["Si", 0.6667, 0.8333, 0.2241], ["Si", 0.5, 1.0, 0.2241], ["Si", 0.6667, 0.3333, 0.2241], ["Si", 0.8333, 0.6667, 0.2241], ["Si", 0.8333, 0.1667, 0.2241], ["C", 0.1667, 0.6667, 0.2381], ["C", 0.3333, 0.0, 0.2381], ["C", 0.1667, 0.1667, 0.2381], ["C", 0.3333, 0.5, 0.2381], ["C", 0.5, 0.8333, 0.2381], ["C", 0.5, 0.3333, 0.2381], ["C", 0.6667, 0.6667, 0.2381], ["C", 0.8333, 0.0, 0.2381], ["C", 0.6667, 0.1667, 0.2381], ["C", 0.8333, 0.5, 0.2381], ["C", 0.0, 0.8333, 0.2381], ["C", 0.0, 0.3333, 0.2381], ["H", 0.1667, 0.6667, 0.2619], ["H", 0.3333, 0.0, 0.2619], ["H", 0.1667, 0.1667, 0.2619], ["H", 0.3333, 0.5, 0.2619], ["H", 0.5, 0.8333, 0.2619], ["H", 0.5, 0.3333, 0.2619], ["H", 0.6667, 0.6667, 0.2619], ["H", 0.8333, 0.0, 0.2619], ["H", 0.6667, 0.1667, 0.2619], ["H", 0.8333, 0.5, 0.2619], ["H", 0.0, 0.8333, 0.2619], ["H", 0.0, 0.3333, 0.2619], ["O", 0.3862, 0.7442, 0.8148], ["Si", 0.2671, 0.5919, 0.7296], ["Al", 0.329, 0.0077, 0.6603], ["O", 0.3421, 0.6465, 0.6464], ["Al", 0.6456, 0.5799, 0.671], ["Al", 0.6799, 0.0121, 0.9438], ["N", 0.246, 0.4543, 0.7083], ["N", 0.6258, 0.4138, 0.7544], ["N", 0.0252, 0.6635, 0.8084], ["Al", 0.3785, 0.8129, 0.9368], ["Si", 0.8065, 0.6431, 0.8866], ["O", 0.9641, 0.1629, 0.808], ["O", 0.6806, 0.8398, 0.9617], ["O", 0.5009, 0.0374, 0.6442], ["N", 0.4794, 0.3045, 0.8433], ["N", 0.5192, 0.9488, 0.8512], ["N", 0.9165, 0.5292, 0.7515], ["Si", 0.4917, 0.7463, 0.6648], ["N", 0.3331, 0.6658, 0.9631], ["Al", 0.8577, 0.5053, 0.9427], ["Al", 0.6858, 0.6832, 0.9444], ["O", 0.2236, 0.2404, 0.8304], ["Al", 0.5989, 0.5109, 0.7863], ["Al", 0.9865, 0.1873, 0.6651], ["N", 0.3408, 0.2067, 0.9637], ["N", 0.811, 0.1686, 0.7594], ["N", 0.8119, 0.195, 0.6527], ["Si", 0.6653, 0.0783, 0.7832], ["Si", 0.2246, 0.9256, 0.8883], ["N", 0.4863, 0.7806, 0.9068], ["Si", 0.3993, 0.4054, 0.8345], ["N", 0.7742, 0.6999, 0.79], ["O", 0.1752, 0.4471, 0.8237], ["O", 0.2149, 0.5133, 0.9099], ["Al", 0.0461, 0.6618, 0.8493], ["N", 0.4102, 0.2873, 0.7018], ["Al", 0.5143, 0.3331, 0.9464], ["O", 0.2491, 0.2479, 0.9142], ["O", 0.5087, 0.9702, 0.9628], ["O", 0.5348, 0.3022, 0.9085], ["Al", 0.6323, 0.0213, 0.6678], ["N", 0.979, 0.0294, 0.6482], ["Si", 0.7766, 0.3342, 0.6716], ["Si", 0.2925, 0.1205, 0.7177], ["Al", 0.1964, 0.4626, 0.8733], ["N", 0.321, 0.0031, 0.808], ["O", 0.5204, 0.5136, 0.9603], ["Al", 0.6844, 0.2546, 0.9031], ["N", 0.4839, 0.4737, 0.6489], ["O", 0.9583, 0.2237, 0.7031], ["N", 0.122, 0.089, 0.715], ["O", 0.1075, 0.2729, 0.7595], ["O", 0.6851, 0.526, 0.7048], ["N", 0.9612, 0.7673, 0.726], ["N", 0.8089, 0.6956, 0.6505], ["Si", 0.5635, 0.8445, 0.8289], ["Al", 0.6217, 0.8182, 0.7185], ["N", 0.6823, 0.2207, 0.802], ["O", 0.8262, 0.8907, 0.7027], ["Al", 0.3087, 0.5649, 0.7982], ["O", 0.2423, 0.8379, 0.7555], ["O", 0.1705, 0.8254, 0.9633], ["O", 0.606, 0.7473, 0.8486], ["Al", 0.7668, 0.3725, 0.7739], ["N", 0.1416, 0.3244, 0.9601], ["Al", 0.3131, 0.1294, 0.8331], ["N", 0.7597, 0.3244, 0.8664], ["N", 0.8534, 0.684, 0.9602], ["N", 0.2055, 0.8173, 0.8607], ["Al", 0.9917, 0.6153, 0.7118], ["Si", 0.5201, 0.9356, 0.889], ["O", 0.4276, 0.7485, 0.7319], ["Si", 0.0797, 0.2711, 0.8317], ["N", 0.3256, 0.1665, 0.647], ["Al", 0.5297, 0.6635, 0.883], ["O", 0.3457, 0.1194, 0.7517], ["Al", 0.6548, 0.3074, 0.8338], ["N", 0.026, 0.2749, 0.8666], ["Al", 0.2785, 0.5044, 0.9429], ["Al", 0.1803, 0.5119, 0.6727], ["O", 0.6579, 0.7384, 0.7487], ["Al", 0.1288, 0.2705, 0.7215], ["Si", 0.8603, 0.6476, 0.8148], ["O", 0.9903, 0.4745, 0.9651], ["O", 0.4467, 0.8546, 0.6813], ["Si", 0.5877, 0.356, 0.7171], ["N", 0.6523, 0.8662, 0.6477], ["N", 0.6852, 0.3615, 0.9606], ["O", 0.6768, 0.3545, 0.6466], ["O", 0.7255, 0.4715, 0.8096], ["N", 0.6492, 0.0722, 0.9087], ["N", 0.6712, 0.2549, 0.7037], ["N", 0.3808, 0.4675, 0.8691], ["Al", 0.7836, 0.1758, 0.7201], ["O", 0.1909, 0.8476, 0.6458], ["O", 0.5562, 0.6803, 0.6894], ["Si", 0.9637, 0.3144, 0.9468], ["O", 0.3609, 0.9325, 0.9086], ["Si", 0.9248, 0.3553, 0.8769], ["O", 0.8904, 0.594, 0.9084], ["O", 0.2861, 0.089, 0.8729], ["N", 0.9135, 0.9752, 0.7606], ["O", 0.0617, 0.5079, 0.6446], ["Si", 0.3533, 0.9957, 0.7719], ["Al", 0.3326, 0.8395, 0.7149], ["N", 0.8955, 0.3496, 0.916], ["N", 0.4393, 0.5002, 0.8025], ["Si", 0.9666, 0.9288, 0.7259], ["O", 0.5105, 0.0075, 0.7645], ["N", 0.6731, 0.9225, 0.7978], ["O", 0.3209, 0.9942, 0.7005], ["N", 0.6778, 0.6585, 0.904], ["N", 0.0429, 0.0203, 0.9601], ["O", 0.0891, 0.8896, 0.9093], ["O", 0.2143, 0.5769, 0.7659], ["O", 0.9042, 0.4803, 0.6851], ["Si", 0.7569, 0.8418, 0.7769], ["Al", 0.0891, 0.6602, 0.7709], ["Si", 0.955, 0.1483, 0.7716], ["Al", 0.034, 0.8515, 0.9459], ["Al", 0.7941, 0.6172, 0.743], ["Al", 0.3391, 0.8747, 0.8322], ["N", 0.8707, 0.6708, 0.8527], ["O", 0.6703, 0.9999, 0.7064], ["Si", 0.186, 0.1833, 0.9468], ["Si", 0.3486, 0.3175, 0.6648], ["Al", 0.8368, 0.8681, 0.6639], ["N", 0.1808, 0.3348, 0.6534], ["Al", 0.3844, 0.2831, 0.8858], ["N", 0.8366, 0.1611, 0.9634], ["N", 0.1801, 0.6566, 0.7065], ["O", 0.0561, 0.5217, 0.8673]]}, "structure_after_r2scan": {"lattice_angstrom": [[9.228, 5.328, 0.0], [-9.228, 5.328, 0.0], [0.0, 0.0, 44.949]], "sites_fractional": [["Si", 0.0103, 0.502, 0.6108], ["Si", 0.1649, 0.833, 0.6096], ["Si", 0.997, 0.006, 0.6109], ["Si", 0.1666, 0.3308, 0.6117], ["Si", 0.3297, 0.6617, 0.6079], ["Si", 0.3289, 0.1654, 0.6087], ["Si", 0.4949, 0.4933, 0.6105], ["Si", 0.6626, 0.839, 0.6086], ["Si", 0.4964, 0.0061, 0.6071], ["Si", 0.6673, 0.3384, 0.6094], ["Si", 0.8287, 0.6719, 0.6128], ["Si", 0.8258, 0.1711, 0.6108], ["C", 0.1677, 0.6686, 0.5951], ["C", 0.3295, 0.0003, 0.5945], ["C", 0.1645, 0.168, 0.5954], ["C", 0.3301, 0.4963, 0.5957], ["C", 0.4941, 0.8345, 0.5956], ["C", 0.4995, 0.3326, 0.5952], ["C", 0.6603, 0.6667, 0.5966], ["C", 0.8289, 0.0043, 0.5956], ["C", 0.6646, 0.1708, 0.5951], ["C", 0.838, 0.5055, 0.598], ["C", 0.9974, 0.8358, 0.5973], ["C", 0.998, 0.3301, 0.5967], ["Si", 0.1666, 0.6669, 0.5535], ["Si", 0.3323, 0.0001, 0.5531], ["Si", 0.1658, 0.167, 0.5539], ["Si", 0.3324, 0.4983, 0.5537], ["Si", 0.4986, 0.8331, 0.5533], ["Si", 0.5001, 0.3333, 0.5536], ["Si", 0.6653, 0.6662, 0.5543], ["Si", 0.8328, 0.0012, 0.5539], ["Si", 0.667, 0.1677, 0.5533], ["Si", 0.8349, 0.5018, 0.5548], ["Si", 0.9992, 0.8336, 0.5547], ["Si", 0.9996, 0.3317, 0.5543], ["C", 0.1667, 0.5, 0.5398], ["C", 0.3333, 0.8333, 0.5398], ["C", 0.1667, 1.0, 0.5398], ["C", 0.3333, 0.3333, 0.5398], ["C", 0.5, 0.6667, 0.5398], ["C", 0.5, 0.1667, 0.5398], ["C", 0.6667, 0.5, 0.5398], ["C", 0.8333, 0.8333, 0.5398], ["C", 0.6667, 1.0, 0.5398], ["C", 0.8333, 0.3333, 0.5398], ["C", 0.0, 0.6667, 0.5398], ["C", 0.0, 0.1667, 0.5398], ["Si", 0.1667, 0.5, 0.4976], ["Si", 0.3333, 0.8333, 0.4976], ["Si", 0.1667, 1.0, 0.4976], ["Si", 0.3333, 0.3333, 0.4976], ["Si", 0.5, 0.6667, 0.4976], ["Si", 0.5, 0.1667, 0.4976], ["Si", 0.6667, 0.5, 0.4976], ["Si", 0.8333, 0.8333, 0.4976], ["Si", 0.6667, 1.0, 0.4976], ["Si", 0.8333, 0.3333, 0.4976], ["Si", 0.0, 0.6667, 0.4976], ["Si", 0.0, 0.1667, 0.4976], ["C", 0.1667, 0.6667, 0.4836], ["C", 0.3333, 0.0, 0.4836], ["C", 0.1667, 0.1667, 0.4836], ["C", 0.3333, 0.5, 0.4836], ["C", 0.5, 0.8333, 0.4836], ["C", 0.5, 0.3333, 0.4836], ["C", 0.6667, 0.6667, 0.4836], ["C", 0.8333, 0.0, 0.4836], ["C", 0.6667, 0.1667, 0.4836], ["C", 0.8333, 0.5, 0.4836], ["C", 0.0, 0.8333, 0.4836], ["C", 0.0, 0.3333, 0.4836], ["Si", 0.1667, 0.6667, 0.4416], ["Si", 0.3333, 0.0, 0.4416], ["Si", 0.1667, 0.1667, 0.4416], ["Si", 0.3333, 0.5, 0.4416], ["Si", 0.5, 0.8333, 0.4416], ["Si", 0.5, 0.3333, 0.4416], ["Si", 0.6667, 0.6667, 0.4416], ["Si", 0.8333, 0.0, 0.4416], ["Si", 0.6667, 0.1667, 0.4416], ["Si", 0.8333, 0.5, 0.4416], ["Si", 0.0, 0.8333, 0.4416], ["Si", 0.0, 0.3333, 0.4416], ["C", 1.0, 0.5, 0.4277], ["C", 0.1667, 0.8333, 0.4277], ["C", 0.0, 0.0, 0.4277], ["C", 0.1667, 0.3333, 0.4277], ["C", 0.3333, 0.6667, 0.4277], ["C", 0.3333, 0.1667, 0.4277], ["C", 0.5, 0.5, 0.4277], ["C", 0.6667, 0.8333, 0.4277], ["C", 0.5, 1.0, 0.4277], ["C", 0.6667, 0.3333, 0.4277], ["C", 0.8333, 0.6667, 0.4277], ["C", 0.8333, 0.1667, 0.4277], ["Si", 1.0, 0.5, 0.3856], ["Si", 0.1667, 0.8333, 0.3856], ["Si", 0.0, 0.0, 0.3856], ["Si", 0.1667, 0.3333, 0.3856], ["Si", 0.3333, 0.6667, 0.3856], ["Si", 0.3333, 0.1667, 0.3856], ["Si", 0.5, 0.5, 0.3856], ["Si", 0.6667, 0.8333, 0.3856], ["Si", 0.5, 1.0, 0.3856], ["Si", 0.6667, 0.3333, 0.3856], ["Si", 0.8333, 0.6667, 0.3856], ["Si", 0.8333, 0.1667, 0.3856], ["C", 0.1667, 0.6667, 0.3716], ["C", 0.3333, 0.0, 0.3716], ["C", 0.1667, 0.1667, 0.3716], ["C", 0.3333, 0.5, 0.3716], ["C", 0.5, 0.8333, 0.3716], ["C", 0.5, 0.3333, 0.3716], ["C", 0.6667, 0.6667, 0.3716], ["C", 0.8333, 0.0, 0.3716], ["C", 0.6667, 0.1667, 0.3716], ["C", 0.8333, 0.5, 0.3716], ["C", 0.0, 0.8333, 0.3716], ["C", 0.0, 0.3333, 0.3716], ["H", 0.1667, 0.6667, 0.3478], ["H", 0.3333, 0.0, 0.3478], ["H", 0.1667, 0.1667, 0.3478], ["H", 0.3333, 0.5, 0.3478], ["H", 0.5, 0.8333, 0.3478], ["H", 0.5, 0.3333, 0.3478], ["H", 0.6667, 0.6667, 0.3478], ["H", 0.8333, 0.0, 0.3478], ["H", 0.6667, 0.1667, 0.3478], ["H", 0.8333, 0.5, 0.3478], ["H", 0.0, 0.8333, 0.3478], ["H", 0.0, 0.3333, 0.3478], ["Si", 0.0024, 0.4969, 0.0019], ["Si", 0.1692, 0.8303, 0.9999], ["Si", 0.0082, 0.0029, 0.9982], ["Si", 0.1626, 0.3282, 0.0007], ["Si", 0.3345, 0.6655, 0.9999], ["Si", 0.3366, 0.1698, 0.0007], ["Si", 0.5012, 0.4981, 0.9994], ["Si", 0.6702, 0.8334, 0.9998], ["Si", 0.5017, 0.9937, 0.9995], ["Si", 0.6719, 0.3354, 0.9988], ["Si", 0.84, 0.6701, 0.9992], ["Si", 0.8338, 0.1625, 0.0011], ["C", 0.1682, 0.6646, 0.0144], ["C", 0.3366, 0.9992, 0.0128], ["C", 0.1681, 0.1667, 0.0148], ["C", 0.3337, 0.4962, 0.013], ["C", 0.5031, 0.8305, 0.0144], ["C", 0.5053, 0.3354, 0.014], ["C", 0.6684, 0.6653, 0.0125], ["C", 0.8368, 0.997, 0.0136], ["C", 0.6663, 0.1646, 0.0133], ["C", 0.8377, 0.5019, 0.0138], ["C", 0.0037, 0.8349, 0.0137], ["C", 0.0001, 0.3307, 0.015], ["Si", 0.1666, 0.6664, 0.0562], ["Si", 0.3341, 0.9998, 0.0555], ["Si", 0.1663, 0.1664, 0.0562], ["Si", 0.3334, 0.4988, 0.0557], ["Si", 0.5008, 0.833, 0.0561], ["Si", 0.5011, 0.334, 0.0559], ["Si", 0.6668, 0.6663, 0.0556], ["Si", 0.834, 0.999, 0.0558], ["Si", 0.6658, 0.1661, 0.0556], ["Si", 0.8341, 0.5006, 0.0559], ["Si", 0.0005, 0.8338, 0.0557], ["Si", 0.0, 0.3327, 0.0566], ["C", 0.1667, 0.5, 0.0699], ["C", 0.3333, 0.8333, 0.0699], ["C", 0.1667, 1.0, 0.0699], ["C", 0.3333, 0.3333, 0.0699], ["C", 0.5, 0.6667, 0.0699], ["C", 0.5, 0.1667, 0.0699], ["C", 0.6667, 0.5, 0.0699], ["C", 0.8333, 0.8333, 0.0699], ["C", 0.6667, 1.0, 0.0699], ["C", 0.8333, 0.3333, 0.0699], ["C", 0.0, 0.6667, 0.0699], ["C", 0.0, 0.1667, 0.0699], ["Si", 0.1667, 0.5, 0.112], ["Si", 0.3333, 0.8333, 0.112], ["Si", 0.1667, 1.0, 0.112], ["Si", 0.3333, 0.3333, 0.112], ["Si", 0.5, 0.6667, 0.112], ["Si", 0.5, 0.1667, 0.112], ["Si", 0.6667, 0.5, 0.112], ["Si", 0.8333, 0.8333, 0.112], ["Si", 0.6667, 1.0, 0.112], ["Si", 0.8333, 0.3333, 0.112], ["Si", 0.0, 0.6667, 0.112], ["Si", 0.0, 0.1667, 0.112], ["C", 0.1667, 0.6667, 0.1261], ["C", 0.3333, 0.0, 0.1261], ["C", 0.1667, 0.1667, 0.1261], ["C", 0.3333, 0.5, 0.1261], ["C", 0.5, 0.8333, 0.1261], ["C", 0.5, 0.3333, 0.1261], ["C", 0.6667, 0.6667, 0.1261], ["C", 0.8333, 0.0, 0.1261], ["C", 0.6667, 0.1667, 0.1261], ["C", 0.8333, 0.5, 0.1261], ["C", 0.0, 0.8333, 0.1261], ["C", 0.0, 0.3333, 0.1261], ["Si", 0.1667, 0.6667, 0.1681], ["Si", 0.3333, 0.0, 0.1681], ["Si", 0.1667, 0.1667, 0.1681], ["Si", 0.3333, 0.5, 0.1681], ["Si", 0.5, 0.8333, 0.1681], ["Si", 0.5, 0.3333, 0.1681], ["Si", 0.6667, 0.6667, 0.1681], ["Si", 0.8333, 0.0, 0.1681], ["Si", 0.6667, 0.1667, 0.1681], ["Si", 0.8333, 0.5, 0.1681], ["Si", 0.0, 0.8333, 0.1681], ["Si", 0.0, 0.3333, 0.1681], ["C", 1.0, 0.5, 0.1819], ["C", 0.1667, 0.8333, 0.1819], ["C", 0.0, 0.0, 0.1819], ["C", 0.1667, 0.3333, 0.1819], ["C", 0.3333, 0.6667, 0.1819], ["C", 0.3333, 0.1667, 0.1819], ["C", 0.5, 0.5, 0.1819], ["C", 0.6667, 0.8333, 0.1819], ["C", 0.5, 1.0, 0.1819], ["C", 0.6667, 0.3333, 0.1819], ["C", 0.8333, 0.6667, 0.1819], ["C", 0.8333, 0.1667, 0.1819], ["Si", 1.0, 0.5, 0.2241], ["Si", 0.1667, 0.8333, 0.2241], ["Si", 0.0, 0.0, 0.2241], ["Si", 0.1667, 0.3333, 0.2241], ["Si", 0.3333, 0.6667, 0.2241], ["Si", 0.3333, 0.1667, 0.2241], ["Si", 0.5, 0.5, 0.2241], ["Si", 0.6667, 0.8333, 0.2241], ["Si", 0.5, 1.0, 0.2241], ["Si", 0.6667, 0.3333, 0.2241], ["Si", 0.8333, 0.6667, 0.2241], ["Si", 0.8333, 0.1667, 0.2241], ["C", 0.1667, 0.6667, 0.2381], ["C", 0.3333, 0.0, 0.2381], ["C", 0.1667, 0.1667, 0.2381], ["C", 0.3333, 0.5, 0.2381], ["C", 0.5, 0.8333, 0.2381], ["C", 0.5, 0.3333, 0.2381], ["C", 0.6667, 0.6667, 0.2381], ["C", 0.8333, 0.0, 0.2381], ["C", 0.6667, 0.1667, 0.2381], ["C", 0.8333, 0.5, 0.2381], ["C", 0.0, 0.8333, 0.2381], ["C", 0.0, 0.3333, 0.2381], ["H", 0.1667, 0.6667, 0.2619], ["H", 0.3333, 0.0, 0.2619], ["H", 0.1667, 0.1667, 0.2619], ["H", 0.3333, 0.5, 0.2619], ["H", 0.5, 0.8333, 0.2619], ["H", 0.5, 0.3333, 0.2619], ["H", 0.6667, 0.6667, 0.2619], ["H", 0.8333, 0.0, 0.2619], ["H", 0.6667, 0.1667, 0.2619], ["H", 0.8333, 0.5, 0.2619], ["H", 0.0, 0.8333, 0.2619], ["H", 0.0, 0.3333, 0.2619], ["O", 0.381, 0.719, 0.8144], ["Si", 0.2677, 0.5733, 0.7287], ["Al", 0.3266, 0.9989, 0.6601], ["O", 0.3436, 0.6385, 0.6459], ["Al", 0.6446, 0.5673, 0.6706], ["Al", 0.6835, 0.0104, 0.9441], ["N", 0.2463, 0.435, 0.7076], ["N", 0.625, 0.3948, 0.7537], ["N", 0.0218, 0.6386, 0.8084], ["Al", 0.3838, 0.804, 0.9362], ["Si", 0.8028, 0.6214, 0.8866], ["O", 0.9588, 0.1347, 0.8077], ["O", 0.6794, 0.8361, 0.9614], ["O", 0.4987, 0.0288, 0.6442], ["N", 0.4753, 0.2792, 0.8424], ["N", 0.5151, 0.9255, 0.8505], ["N", 0.9152, 0.5084, 0.7509], ["Si", 0.4922, 0.7379, 0.6646], ["N", 0.3299, 0.6596, 0.9628], ["Al", 0.8488, 0.5052, 0.9452], ["Al", 0.6793, 0.6778, 0.9433], ["O", 0.2215, 0.216, 0.8291], ["Al", 0.5973, 0.4896, 0.7856], ["Al", 0.9846, 0.1782, 0.6645], ["N", 0.3393, 0.2014, 0.9637], ["N", 0.8077, 0.1446, 0.7589], ["N", 0.8099, 0.1855, 0.6521], ["Si", 0.6617, 0.0555, 0.7826], ["Si", 0.2179, 0.9022, 0.8881], ["N", 0.4824, 0.7591, 0.9058], ["Si", 0.3956, 0.3803, 0.8333], ["N", 0.7729, 0.6781, 0.7896], ["O", 0.1674, 0.4181, 0.8209], ["O", 0.2211, 0.4876, 0.9107], ["Al", 0.0424, 0.6344, 0.8494], ["N", 0.4072, 0.2696, 0.7017], ["Al", 0.509, 0.3198, 0.945], ["O", 0.2459, 0.2262, 0.9134], ["O", 0.5101, 0.9665, 0.9628], ["O", 0.5335, 0.2837, 0.9077], ["Al", 0.629, 0.0119, 0.668], ["N", 0.9763, 0.0201, 0.6479], ["Si", 0.7741, 0.3206, 0.671], ["Si", 0.2893, 0.1031, 0.7178], ["Al", 0.1945, 0.4319, 0.8746], ["N", 0.3145, 0.9764, 0.8076], ["O", 0.508, 0.5085, 0.9594], ["Al", 0.6877, 0.2392, 0.902], ["N", 0.4813, 0.4633, 0.6488], ["O", 0.9568, 0.2085, 0.7026], ["N", 0.1189, 0.0706, 0.7147], ["O", 0.1028, 0.2517, 0.7593], ["O", 0.6803, 0.5073, 0.7041], ["N", 0.9584, 0.7475, 0.7251], ["N", 0.8059, 0.6867, 0.65], ["Si", 0.5586, 0.8205, 0.828], ["Al", 0.6222, 0.8027, 0.7185], ["N", 0.6787, 0.1993, 0.8008], ["O", 0.8251, 0.875, 0.7026], ["Al", 0.3042, 0.5396, 0.7972], ["O", 0.2377, 0.8157, 0.7547], ["O", 0.163, 0.8193, 0.9638], ["O", 0.6003, 0.7225, 0.8477], ["Al", 0.7645, 0.3526, 0.7733], ["N", 0.1431, 0.3185, 0.9601], ["Al", 0.3085, 0.1036, 0.8326], ["N", 0.7606, 0.3011, 0.8649], ["N", 0.8481, 0.6796, 0.9599], ["N", 0.1989, 0.7938, 0.8605], ["Al", 0.9916, 0.5979, 0.7116], ["Si", 0.5194, 0.9148, 0.8881], ["O", 0.4263, 0.7311, 0.7308], ["Si", 0.0775, 0.2463, 0.8304], ["N", 0.323, 0.1576, 0.6467], ["Al", 0.5238, 0.6397, 0.8819], ["O", 0.3432, 0.0981, 0.7515], ["Al", 0.6522, 0.2837, 0.8329], ["N", 0.026, 0.2496, 0.8655], ["Al", 0.292, 0.4987, 0.9439], ["Al", 0.179, 0.4989, 0.6724], ["O", 0.6563, 0.7191, 0.7483], ["Al", 0.1258, 0.252, 0.7213], ["Si", 0.8573, 0.6235, 0.8146], ["O", 0.9843, 0.468, 0.9641], ["O", 0.4447, 0.8442, 0.681], ["Si", 0.5846, 0.3379, 0.7165], ["N", 0.6513, 0.8588, 0.6473], ["N", 0.6789, 0.3575, 0.961], ["O", 0.6771, 0.3466, 0.6463], ["O", 0.7224, 0.4489, 0.809], ["N", 0.6431, 0.0533, 0.9082], ["N", 0.6684, 0.2366, 0.7026], ["N", 0.378, 0.4427, 0.868], ["Al", 0.7826, 0.159, 0.7197], ["O", 0.1893, 0.8404, 0.6452], ["O", 0.557, 0.6699, 0.6885], ["Si", 0.9667, 0.3092, 0.9459], ["O", 0.3544, 0.9116, 0.9085], ["Si", 0.9245, 0.3294, 0.8757], ["O", 0.8798, 0.5649, 0.9087], ["O", 0.2813, 0.0655, 0.8725], ["N", 0.9114, 0.9529, 0.7603], ["O", 0.0633, 0.5015, 0.6443], ["Si", 0.349, 0.9723, 0.7715], ["Al", 0.3283, 0.8216, 0.7141], ["N", 0.8969, 0.3225, 0.914], ["N", 0.4358, 0.4757, 0.8014], ["Si", 0.9643, 0.9089, 0.7256], ["O", 0.5061, 0.9844, 0.764], ["N", 0.6683, 0.8991, 0.7971], ["O", 0.3165, 0.9774, 0.7001], ["N", 0.6737, 0.6391, 0.9035], ["N", 0.0411, 0.0146, 0.9598], ["O", 0.0793, 0.8661, 0.9085], ["O", 0.2135, 0.5567, 0.7648], ["O", 0.9015, 0.4657, 0.6846], ["Si", 0.7548, 0.8196, 0.7767], ["Al", 0.0864, 0.6369, 0.7708], ["Si", 0.9513, 0.1249, 0.7712], ["Al", 0.0311, 0.8459, 0.9456], ["Al", 0.7932, 0.5969, 0.7425], ["Al", 0.3326, 0.8485, 0.832], ["N", 0.8663, 0.6448, 0.8527], ["O", 0.6699, 0.9839, 0.7059], ["Si", 0.1846, 0.1757, 0.9466], ["Si", 0.3458, 0.3075, 0.6649], ["Al", 0.8336, 0.8586, 0.6636], ["N", 0.178, 0.3257, 0.6525], ["Al", 0.3808, 0.2594, 0.8848], ["N", 0.8377, 0.1594, 0.9634], ["N", 0.1791, 0.6365, 0.7055], ["O", 0.059, 0.4968, 0.867]]}, "definitions": "The barrier for holes is the channel's valence edge less the insulator's, and that for electrons is the insulator's conduction edge less the channel's. By our own rule, the glass's valence edge passes over one filled level for every 20 anions, which in oxides usually puts it 0.2 to 0.7 eV under the highest, and with nitrogen can put it further. Its conduction edge passes over up to as many empty levels that are spread over fewer than ten atoms.", "run_times": ["r²SCAN and HSE06 on the channel's crystal (8 atoms): 8 s on 16 vCPUs (Intel Xeon).", "melt, quench and vibrations of the glass with PET-MAD, 6 runs (130 atoms): 3,363 to 4,250 s each on 4 vCPUs (AMD EPYC).", "r²SCAN relaxation of the glass in the DFT code, 6 runs (130 atoms): 141 to 482 s each on 16 vCPUs (AMD EPYC, Intel Xeon).", "levels of the glass in the DFT code, once with HSE06 and twice with dielectric-dependent PBE0, 6 runs (130 atoms): 267 to 592 s each on 16 vCPUs (Intel Xeon).", "melt and quench of the insulator on the channel with PET-MAD, 10 runs (300 atoms): 1,216 to 1,930 s each on 16 vCPUs (AMD EPYC, Intel Xeon).", "r²SCAN relaxation of the stack in the DFT code, 10 runs (396 atoms): 212 to 589 s each on 16 vCPUs (Intel Xeon)."]}